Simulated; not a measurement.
{"formula": "TlVO2(SO4)·3H2O", "space_group": "P2_1", "property": "Pockels effect", "method": {"name": "r²SCAN perturbation theory for χ⁽²⁾, the Raman tensors, the Born charges and the vibrations at Γ, in a clamped cell at 0 K and at low optical frequency", "program": "The DFT code, with our own scripts for combining those by Veithen, Gonze and Ghosez's formula", "known_error": "In our tests on ten bulk crystals with gaps over 1.5 eV in r²SCAN, a main entry was typically 16% from the measured one and 0.6 to 1.3 times it, but three or four times off against films of AlN and GaN, and other entries were rougher."}, "notes": ["r is in Voigt's notation, with x along a, y along b and z normal to both. Symmetry gives the entries that aren't listed, and all change sign in the inverted crystal.", "Each largest value is over all polarisations of the light and directions of the field. The field's sense, which isn't given, is the one that makes r positive, and its parts' signs follow that.", "A field E changes the refractive index n by −n³rE/2.", "The groups that contain hydrogen are held in one orientation here. In a real crystal such groups often turn or are disordered, which can average their share of the effect away.", "The electrons' and the ions' parts are given for the six largest entries only.", "The tests that give the known error had no compound of Tl.", "The values leave out spin–orbit coupling.", "The remaining notes are on the crystal's structure and ground state.", "In our tests on thirteen oxides of pentavalent V, the gap in r²SCAN was from 13% narrower than the measured one to 30% wider, and more often wider."], "values": {"largest_r_pm_per_V": 7.89, "largest_n3r_pm_per_V": 41.0, "largest_n3r_over_the_permittivity_along_the_field_pm_per_V": 4.64, "of_the_largest_r": {"light_polarised": "at θ = 84° from z and φ = 129° from x", "field": "at θ = 85° from z and φ = 141° from x", "electrons_part_pm_per_V": 1.91, "ions_part_pm_per_V": 5.98, "clamped_permittivity_along_the_field": 9.09, "vibrations_that_give_most": [{"frequency_cm-1": 289, "part_pm_per_V": 1.94, "kinetic_energy": "69% on O and 27% on V"}, {"frequency_cm-1": 52, "part_pm_per_V": 1.92, "kinetic_energy": "53% on Tl and 30% on O"}]}, "of_the_largest_n3r_over_the_permittivity": {"light_polarised": "at θ = 84° from z and φ = 130° from x", "field": "at θ = 89° from z and φ = −51° from x", "refractive_index": 1.732, "r_pm_per_V": 7.67, "electrons_part_pm_per_V": 1.82, "ions_part_pm_per_V": 5.85, "clamped_permittivity_along_the_field": 8.59, "vibrations_that_give_most": [{"frequency_cm-1": 52, "part_pm_per_V": 2.35, "kinetic_energy": "53% on Tl and 30% on O"}, {"frequency_cm-1": 289, "part_pm_per_V": 1.59, "kinetic_energy": "69% on O and 27% on V"}]}, "r_pm_per_V": {"r22": -6.13, "r61": -6.02, "r32": 4.06, "r12": -3.21, "r43": 3.03, "r41": 1.41, "r63": 1.2, "r52": 1.0}, "electrons_parts_pm_per_V": {"r22": -0.73, "r61": -1.65, "r32": -0.24, "r12": -1.54, "r43": -0.24, "r41": 0.03}, "ions_parts_pm_per_V": {"r22": -5.4, "r61": -4.37, "r32": 4.3, "r12": -1.68, "r43": 3.28, "r41": 1.38}, "refractive_indices_for_light_polarised": {"along b": 1.707, "at θ = 9° from z and φ = 0° from x": 1.723, "at θ = 81° from z and φ = 180° from x": 1.77}}, "structure": {"cell": {"a": 6.212, "b": 9.797, "c": 6.703, "beta": 107.99}, "sites": [["Tl", "2a", 0.1794, -0.0034, 0.1784], ["V", "2a", 0.123, 0.3418, 0.3765], ["H", "2a", 0.0266, 0.1083, 0.6489], ["H", "2a", 0.1906, 0.613, 0.2675], ["H", "2a", 0.2794, 0.5499, 0.6921], ["H", "2a", 0.3252, 0.4161, 0.8177], ["H", "2a", 0.3897, 0.6881, 0.076], ["H", "2a", 0.4694, 0.1968, 0.6903], ["S", "2a", 0.4141, 0.847, 0.7346], ["O", "2a", 0.0449, 0.2895, 0.137], ["O", "2a", 0.0681, 0.5538, 0.2881], ["O", "2a", 0.1821, 0.2006, 0.5164], ["O", "2a", 0.1787, 0.8725, 0.5882], ["O", "2a", 0.2258, 0.4559, 0.6887], ["O", "2a", 0.3777, 0.7097, 0.2134], ["O", "2a", 0.4402, 0.3886, 0.3977], ["O", "2a", 0.4419, 0.7019, 0.7885], ["O", "2a", 0.4609, 0.9341, 0.9186]], "relaxed_in": "r²SCAN", "starting_structure": "a calculated one from the Materials Project"}, "ground_state": {"method": "r²SCAN", "program": "dft", "energy_above_hull_meV_per_atom": 1, "magnetic_order": "none"}, "notes_on_the_results": {"notes": ["The electrons' response keeps r²SCAN's own gap, which is about 3.0 eV on its k-mesh, though a mesh can miss the band edges. The cell is clamped, as above its acoustic resonances, so the part that a piezoelectric strain adds is left out.", "The product n³r is largest for about the same light and field as r."]}, "run_times": {"this_property": ["r²SCAN DFPT Raman tensors and χ⁽²⁾ with their ground state (36 atoms, 18 k-points, 60-point k-mesh for the density and further k-points of its own for the field's response): 7.8 min on 16 vCPUs (Intel Xeon).", "r²SCAN DFPT Γ-point phonons, permittivity and Born charges with their ground state (36 atoms, 24 k-points, further k-points of its own for the field's response): 3.7 min on 16 vCPUs (Intel Xeon).", "Together these used 3.1 vCPU-hours."]}}